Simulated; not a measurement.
{"formula": "Pr5Ni19", "space_group": "R-3m", "property": "plasma frequency and Fermi velocity", "method": {"name": "r²SCAN", "program": "Our DFT code and BoltzTraP2 26.3.1", "known_error": "In our tests on 28 metals, its plasma frequencies missed the measured ones by 13% in the median and were mostly too high, most of all in the magnets Fe and FeSn, at 1.7 and 2.6 times the measured."}, "notes": ["BoltzTraP2 interpolated the bands from 1456 irreducible k-points. The sums over the Fermi surface are at 300 K, without spin–orbit coupling. The plasma frequency is Drude's, unscreened. All electrons are taken to have one mean free path λ, which isn't calculated. Correlations that make electrons heavier are left out.", "These are the figures of the magnetic order that is given, and can change much with that order.", "The remaining notes are on the crystal's structure and ground state.", "Pr is calculated as trivalent, with its 4f electrons held in the core, so their moment and levels are left out. Its PAW file is pslibrary's, regenerated with an added f projector that was set by agreement with VASP.", "r²SCAN can give a metal moments that are too large, or that the real one lacks, and can choose the wrong order."], "caution": "The crystal's structure or ground state is in some doubt; see the notes after the results.", "structure": {"cell": {"a": 4.98, "c": 48.286}, "sites": [["Pr", "3a", 0, 0, 0], ["Pr", "6c", 0, 0, 0.0782], ["Pr", "6c", 0, 0, 0.1514], ["Ni", "3b", 0, 0, 0.5], ["Ni", "6c", 0, 0, 0.2515], ["Ni", "6c", 0, 0, 0.3333], ["Ni", "6c", 0, 0, 0.4148], ["Ni", "18h", 0.1666, 0.8334, 0.2927], ["Ni", "18h", 0.166, 0.834, 0.4554]], "relaxed_in": "r²SCAN", "starting_structure": "a calculated one from the Materials Project"}, "values": {"plasma_frequency_eV": 2.49, "rms_fermi_velocity_1e5_m_per_s": 2.24, "resistivity_times_mean_free_path_1e-16_ohm_m2": 19.5, "lowest_plasma_frequency_eV": 2.0, "highest_plasma_frequency_eV": 2.7, "resistivity_times_mean_free_path_along_best_axis_1e-16_ohm_m2": 17.0, "resistivity_times_mean_free_path_along_worst_axis_1e-16_ohm_m2": 27.3, "spin_polarisation_of_current_percent": 8}, "ground_state": {"method": "r²SCAN", "program": "our DFT code", "energy_above_hull_meV_per_atom": 0, "magnetic_order_without_4f_moments": "ferromagnetic", "kind_of_order_is_decided_in_this_method": false}, "notes_on_the_results": {"notes": ["The plasma frequency is 2.70 eV in the ab plane and 2.00 along c, with a root mean square of 2.49.", "The resistivity times λ is 17.0 × 10⁻¹⁶ Ω m² in the ab plane and 27.3 along c, with a harmonic mean of 19.5.", "The mean plasma frequency is 1.82 eV for the majority spin and 1.69 eV for the minority spin, which add in squares. In these sums the two spins have 0.23 and 0.45 states per eV and atom, with root-mean-square velocities of 2.84 and 1.86 × 10⁵ m/s. With one relaxation time, the current's spin polarisation is 8%, in favour of the majority spin.", "The remaining notes are on the crystal's structure and ground state.", "The magnetic order is undecided, since the lowest states are too close to rank with confidence."]}, "run_times": {"this_property": ["Our DFT code, r²SCAN single point with band energies, 22 runs (24 atoms, 338 k-points, spin-polarised): from 72 s (bands at 72 k-points) to 4.4 min (bands at 160 k-points) on 16 vCPUs, summing to 52 min.", "BoltzTraP2, band interpolation and Boltzmann transport, 5 runs (24 atoms): from 6 s (32 bands, 30 irreducible k-points) to 23 s (34 bands, 1,456 irreducible k-points) on 4 vCPUs (AMD EPYC), summing to 50 s.", "Together these used 14 vCPU-hours."]}}